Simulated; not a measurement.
{"formula": "AgAs3S5", "space_group": "C2/m", "property": "spin–orbit splittings at the band edges", "method": {"name": "r²SCAN with spin–orbit coupling", "program": "dft", "known_error": "In our tests on 11 semiconductors with no atom heavier than tellurium, r²SCAN's split-off energies were typically 5% under the measured ones (in Carrier and Wei, arXiv:cond-mat/0403409), while its gaps are usually too narrow, and its spin splittings have had only one test against measurement (Sakano et al., arXiv:1205.3005)."}, "notes": ["The bands, and so the gap, were made self-consistent with spin–orbit coupling, with no atom moved.", "The crystal has an inversion, which with time reversal keeps every level twofold, so no band's spins are split.", "Coordinates of k are in the reciprocal axes of the conventional cell.", "The remaining notes are on the crystal's structure and ground state.", "r²SCAN puts Cu's and Ag's filled d levels too high, so such a compound's gap is typically 0.6 to 1.1 eV too narrow, and can close."], "structure": {"cell": {"a": 13.775, "b": 3.644, "c": 15.37, "beta": 98.11}, "sites": [["Ag", "2a", 0, 0, 0], ["Ag", "2d", 0, 0.5, 0.5], ["As", "4i", 0.0069, 0, 0.2891], ["As", "4i", 0.2765, 0, 0.6304], ["As", "4i", 0.2919, 0, 0.1018], ["S", "4i", 0.0804, 0, 0.8598], ["S", "4i", 0.146, 0, 0.4372], ["S", "4i", 0.3381, 0, 0.9655], ["S", "4i", 0.3661, 0, 0.7607], ["S", "4i", 0.4132, 0, 0.3464]], "relaxed_in": "r²SCAN", "starting_structure": "a guess, made by putting other elements into another crystal's structure, and relaxing or resizing it with learned potentials"}, "values": {"r²SCAN_gap_without_the_coupling_eV": 0.46, "r²SCAN_gap_with_the_coupling_eV": 0.46, "valence_top_at": "near k = (1, 0, −0.33)", "conduction_bottom_at": "zone-boundary point k = (1, 0, −0.5)", "valence_spin_splitting_meV": 0, "valence_spin_splitting_coefficient_α_eV_Å": 0, "conduction_spin_splitting_meV": 0, "conduction_spin_splitting_coefficient_α_eV_Å": 0}, "ground_state": {"method": "r²SCAN", "program": "dft", "energy_above_hull_meV_per_atom": 84, "magnetic_order": "none"}, "notes_on_the_results": {"notes": ["Without the coupling, neither edge is a threefold level that lies clear of the other bands, so no split-off energy is given."]}, "run_times": {"this_property": ["r²SCAN+SOC single point with band energies (18 atoms, 48 k-points, with a search for the band edges over many further k-points): 24 s on 16 vCPUs (AMD EPYC)."]}}